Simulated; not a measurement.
{"formula": "BiAm3Ru4O14", "space_group": "R-3m", "property": "relaxed structure and formation energy", "method": {"name": "r²SCAN", "program": "dft", "known_error": "On compounds of Pa to Cm in our tests, with or without rVV10, it missed over 50 measured formation enthalpies by 0.07 to 0.08 eV per atom and 147 volumes by 2.2% on average."}, "notes": ["DFT took every step of the relaxation. No distortion of lower symmetry was looked for, except any that an order of spins or orbitals brings, so the crystal may be unstable against one.", "The values with spin–orbit coupling rest on a further run, with no atom moved and the spins started along c. All the others leave it out. With Pa to Cm we haven't tested the coupling's effect on the formation energy against measurement, and it can differ much between functionals and between programs.", "The hull is built from a list of measured and predicted phases of these elements, in the same method. Most of those were relaxed by a learned potential and then loosely by DFT, which in a few left the potential's cell as it was.", "In our tests the cohesive energies of 22 transition metals missed by 0.4 eV per atom on average, and a compound carries its elements' errors in proportion.", "In our tests the cohesive energies of Th to Cm missed by up to 1 eV per atom.", "Without spin–orbit coupling, which lowers free atoms of Tl, Pb, Bi and Po, the cohesive energy is too high.", "The density takes Am's mass number as 243.", "The states at the Fermi level are averaged over about 0.1 eV.", "A label such as Ru1 counts that element's sites, in the structure's order.", "Our list of phases has no other structure of this formula, so none was compared.", "Nearly all the compounds of Am from which the hull is built are copies of like elements' compounds, so a missing competing phase is likelier than usual.", "A partly filled 5f shell has several states in r²SCAN, and a calculation can end in one that is up to 0.1 eV per atom above the lowest, with another gap and another ranking of the magnetic orders. In our tests against measurement, r²SCAN bound trivalent americium too weakly, by about 0.8 eV for each Am atom, and tetravalent by 0.4. So it can make americium divalent where it really isn't.", "The moments on americium are the spins alone, without the orbital moment. In trivalent americium, the usual kind, the orbital moment cancels the spin, so americium may really have no moment.", "Americium has no stable isotope, so this crystal is radioactive.", "r²SCAN puts the filled 5f levels of americium too high and the empty ones too low, which can close a gap, and then makes its magnetic order unreliable.", "Without a U, r²SCAN can turn an insulating oxide or halide with moments into a metal.", "The magnetic orders were compared without spin–orbit coupling, which is strong on Ru, and can change which is lowest.", "r²SCAN can give a metal moments that are too large, or that the real one lacks, and can choose the wrong order."], "values": {"formation_energy_eV_per_atom": -1.932, "energy_above_hull_meV_per_atom": 8, "cohesive_energy_eV_per_atom": 5.3, "band_gap_eV": 0.0, "states_at_fermi_level_per_eV_per_atom": 0.29, "unenhanced_sommerfeld_coefficient_mJ_per_K2_per_mol_of_atoms": 0.69, "density_g_per_cm3": 9.48, "volume_Å3_per_atom": 12.47, "magnetic_order": "ferrimagnetic", "kind_of_order_is_decided_in_this_method": true, "net_moment_μB_per_formula_unit": 14.01, "formation_energy_with_spin_orbit_eV_per_atom": -1.936, "band_gap_with_spin_orbit_eV": 0.0, "states_at_fermi_level_with_spin_orbit_per_eV_per_atom": 0.36, "dimensions_of_bonding": 3, "is_polar": false, "nearest_neighbours_Å": {"Ru–O": 1.99, "Am–O": 2.22, "Bi–O": 2.26}, "neighbours": {"Bi": "8 O (2 at 2.26 and 6 at 2.53 Å)", "Am": "8 O (2 at 2.22, 2 at 2.49 and 4 at 2.52 Å, the nearest two 180° apart)", "Ru1 and Ru2": "6 O at 1.99 to 2.02 Å [RuO₆ octahedron, angles 82 to 98°]", "O1": "3 Am at 2.22 Å and 1 Bi at 2.26 Å", "O2": "2 Ru at 1.99 and 2.01 Å (130° apart) and 2 Am at 2.52 Å", "O3": "2 Ru at 2.02 Å (131° apart), 1 Am at 2.49 Å and 1 Bi at 2.53 Å"}, "shortest_distances_of_other_pairs_Å": {"Bi–Am": 3.62, "Am–Ru": 3.62, "Ru–Ru": 3.62, "Bi–Ru": 3.67, "Am–Am": 3.67}, "lowest_mixture_of_other_formulas": [{"formula": "RuO2", "space_group": "P4_2/mnm", "share_of_atoms": 0.48, "formation_energy_eV_per_atom": -1.193, "structure_is_from": "the Materials Project"}, {"formula": "Am11O20", "space_group": "P-1", "share_of_atoms": 0.384, "formation_energy_eV_per_atom": -3.176, "structure_is_by_analogy": true}, {"formula": "Bi2O3", "space_group": "P2_1/c", "share_of_atoms": 0.114, "formation_energy_eV_per_atom": -1.284, "structure_is_from": "the Materials Project"}, {"formula": "Ru", "share_of_atoms": 0.022}], "energy_above_that_mixture_meV_per_atom": 8}, "structure": {"cell": {"a": 7.344, "c": 17.617}, "sites": [["Bi", "3a", 0, 0, 0], ["Am", "9d", 0.5, 0, 0.5], ["Ru", "3b", 0, 0, 0.5], ["Ru", "9e", 0.5, 0, 0], ["O", "6c", 0, 0, 0.1284], ["O", "18h", 0.1383, 0.8617, 0.4444], ["O", "18h", 0.1378, 0.8622, 0.6933]], "relaxed_in": "r²SCAN", "before_relaxation": {"source": "a guess, made by putting other elements into another crystal's structure, with its cell estimated from like compounds, by learned potentials and a fit to DFT's volumes", "space_group": "R-3m", "cell": {"a": 7.303, "c": 17.795}, "sites": [["Bi", "3a", 0, 0, 0], ["Am", "9d", 0.5, 0, 0.5], ["Ru", "3b", 0, 0, 0.5], ["Ru", "9e", 0.5, 0, 0], ["O", "6c", 0, 0, 0.1262], ["O", "18h", 0.1354, 0.8646, 0.4427], ["O", "18h", 0.1364, 0.8636, 0.6919]]}}, "notes_on_the_results": {"notes": ["Through its 8 O, Bi shares edges with 6 Am and 6 Ru. Through its 8 O, Am shares edges with 2 Bi, 4 Am and 6 Ru. Through its 6 O, Ru1 shares edges with 6 Am, and corners with 6 Ru (Ru–O–Ru 130°). Through its 6 O, Ru2 shares edges with 2 Bi and 4 Am, and corners with 6 Ru (Ru–O–Ru 130 to 131°).", "The formation energy is relative to rhombohedral Bi, distorted double hcp Am (antiferromagnetic in r²SCAN, unlike the real metal), hcp Ru and O₂ molecules.", "The relaxed crystal is itself among the listed phases, one built by analogy with a form of Sm₃BiRu₄O₁₄."]}, "run_times": {"relaxation_and_ground_state": ["r²SCAN single point, 5 runs (22 atoms, spin-polarised): from 50 s (50 k-points) to 1.9 min (4×4×4 k-mesh, light settings) on 4 vCPUs (Intel Xeon), summing to 7.3 min.", "r²SCAN single point, 21 runs (spin-polarised): from 15 s (22 atoms, 4×4×4 k-mesh, light settings) to 3.5 min (22 atoms, 7×7×7 k-mesh) on 16 vCPUs, summing to 17 min.", "r²SCAN relaxation, 3 runs (22 atoms, 5×5×5 k-mesh, spin-polarised): from 1.7 min to 6.6 min (both of those: 6 steps) on 16 vCPUs (Intel Xeon), summing to 11 min.", "r²SCAN single point with band energies, 2 runs (22 atoms, 7×7×7 k-mesh, spin-polarised): 1.7 min (bands at 39 k-points) and 1.9 min (bands at 101 k-points) on 16 vCPUs (Intel Xeon).", "r²SCAN single point with density of states (22 atoms, 4×4×4 k-mesh, 8×8×8 k-mesh for the density of states, spin-polarised): 48 s on 16 vCPUs (Intel Xeon).", "r²SCAN+SOC single point with density of states (22 atoms, 4×4×4 k-mesh, 8×8×8 k-mesh for the density of states): 6.3 min on 16 vCPUs (Intel Xeon).", "Together these used 11 vCPU-hours."]}}